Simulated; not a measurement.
{"formula": "Na2NdAcTe4", "space_group": "P2/m", "property": "band gap", "method": {"name": "HSE06, without phonons or spin–orbit coupling, but for the values that name the coupling", "program": "our DFT code", "known_error": "In our tests on six semiconductors with 4f electrons in the core, HSE06's gap was narrower than the measured one, mostly an edge of absorption, by 0.35 eV on average and by up to 0.6."}, "notes": ["HSE06's band edges were sought on its k-mesh, at points where the ground state's bands lie at or near their edges, and where its own levels pointed to a narrower gap. So a place that symmetry doesn't fix is usually taken from those bands, and is only rough.", "Real 4f levels can lie within the gap, and absorb light below it.", "Coordinates of k are in the reciprocal axes of the conventional cell.", "The remaining notes are on the crystal's structure and ground state.", "Nd is calculated as trivalent, with its 4f electrons held in the core, so their moment and levels are left out. Its PAW file is pslibrary's, regenerated with an added f projector that was set by agreement with VASP.", "The ground state's values with spin–orbit coupling are our DFT code's without it, plus the changes that VASP finds in r²SCAN, since our DFT code can't add it with our PAW files that hold 4f electrons in the core."], "caution": "The crystal's structure or ground state is in some doubt; see the notes after the results.", "structure": {"cell": {"a": 7.905, "b": 4.631, "c": 8.035, "beta": 109.75}, "sites": [["Na", "1a", 0, 0, 0], ["Na", "1f", 0, 0.5, 0.5], ["Nd", "1e", 0.5, 0.5, 0], ["Ac", "1g", 0.5, 0, 0.5], ["Te", "2m", 0.2551, 0, 0.7615], ["Te", "2n", 0.2491, 0.5, 0.2392]], "relaxed_in": "r²SCAN+rVV10", "starting_structure": "a calculated one from the Alexandria database"}, "values": {"band_gap_eV": 1.97, "gap_type": "indirect, but nearly direct", "valence_top_at": "near k = (0.03, 0.05, −0.13)", "conduction_bottom_at": "zone-boundary point k = (0.5, 0.5, −0.5)", "least_direct_gap_eV": 2.0, "least_direct_gap_at": "Γ", "band_gap_with_spin_orbit_eV": 1.71, "least_direct_gap_with_spin_orbit_eV": 1.74}, "ground_state": {"method": "r²SCAN+rVV10", "program": "our DFT code", "energy_above_hull_meV_per_atom": 7, "band_gap_eV": 1.65, "band_gap_with_spin_orbit_eV": 1.39, "magnetic_order_without_4f_moments": "none"}, "notes_on_the_results": {"notes": ["The gap with spin–orbit coupling is HSE06's, less the 0.26 eV that the coupling takes from the gap in VASP's r²SCAN on this structure. That is only an estimate, and may be too wide, since VASP's band edges weren't searched for. The least direct gap with it is estimated in the same way. The coupling can't be added in our DFT code, since our PAW files with 4f electrons in the core are only scalar-relativistic.", "The remaining notes are on the crystal's structure and ground state.", "The ground state's band edges weren't searched for again with spin–orbit coupling, so its gap with that may be too wide."]}, "run_times": {"this_property": ["Our DFT code, HSE06 single point with band energies (8 atoms, 45 k-points, bands at 7 k-points): 6.2 min on 16 vCPUs (Intel Xeon)."]}}